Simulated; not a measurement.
{"property": "adsorption energy", "adsorbate": "aniline", "adsorbate_name": "aniline", "adsorbate_formula": "C6H7N", "surface": "bare β-Mo₂N(001)", "series": ["Adsorption of ammonia and the primary amines, RNH2, on bare β-Mo₂N(001), changing the group R", "Adsorption of substituted benzenes on bare β-Mo₂N(001), changing the substituent", "Adsorption of aniline on the bare (100) faces of cubic nitrides and carbides, changing the compound"], "definition": "The energy of the slab with one adsorbate, less those of the relaxed clean slab and the free adsorbate, so that a negative one means binding. It has no zero-point, thermal or spin–orbit term.", "method": "Plane-wave PAW DFT, with a dipole correction and Gaussian smearing of 0.2 eV, extrapolated to none. r²SCAN+rVV10 relaxed the slabs at a cutoff of 570 eV with a shifted 2×2 mesh, and their energies are single points with a Γ-centred 3×3 mesh. rev-vdW-DF2 and vdW-DF2 each relaxed the lowest structure and its references again, with no search of its own (so a looser form may be lower in it) and with the slab scaled to its own lattice, at 510 eV (570 for vdW-DF2). The free adsorbate is in a box, at Γ with 0.01 eV of smearing, relaxed from a conformer that the learned potential OrbMol chose. The DFT code's cutoffs are the middle of a smooth edge, and its single points have its search for lower electronic states. The slab's runs have no spin, though r²SCAN+rVV10 would lower the clean one's free energy at this smearing by 0.04 eV by making it magnetic, which is probably an artefact.", "slab": "The slab was cut from the bulk crystal, with 4 atomic layers. The lowest 2 are held at the bulk's places. The best arrangements from annealing with the learned potential PET-MAD-S were at most 0.01 eV lower in DFT. Its cell has 64 Mo and 32 N, and one adsorbate on one side, which is 0.69 per nm².", "search": "The learned potential PET-MAD with D3 and another learned potential proposed poses from 240 starts and 64 further moves. DFT took a few steps in 10 trials, and went on to relax 4. The search was for the whole molecule, and didn't look for its reactions, whose products may lie much lower. Starts were put in contact, so a barrier may lie between the gas and a structure here.", "known_errors": "Against 5 measured energies of small molecules on RuO₂, IrO₂ and TiN, r²SCAN+rVV10 failed our check. It missed them by 0.47 eV on average (41% of their mean), mostly binding too strongly. The other methods' errors in the energies were 31% in rev-vdW-DF2, 17% in vdW-DF2 and 36% in RPBE. Against the RPA on its own structures, on Cu, Ru, Mo and TiN, r²SCAN+rVV10 bound molecules more strongly by 0.42 eV on average (44%, in 38 cases), and atoms and radicals by 0.45 eV (12%, in 17). rev-vdW-DF2 did so by 21% and 13%. In 70 random cases, two searches that were at least as thorough as this one differed by over 0.05 eV in five (by up to 1.2 eV, or about 50%), and in a sixth only one of them found a minimum with the molecule whole. So a lower structure is missed in a few per cent or more. In 25 cases, 1.3 to 2 times the area moved the energy by 0.02 eV on average (1%), and 0.19 at most. On ten metallic faces two more held layers moved CO's and O's energies by 0.06 eV on average (2%), and by 0.13 at most.", "notes": ["The energies here count from a higher, metastable form."], "adsorption_energy_eV": {"r²SCAN+rVV10": -2.67, "rev-vdW-DF2": -2.37, "vdW-DF2": -1.13}, "agreement": "The 3 functionals agree on the sign. They span 1.54 eV, or 58% of r²SCAN+rVV10's value.", "log10_of_the_desorption_rate_per_s": {"about": "Only an estimate, which takes the binding energy for the barrier. Its prefactor of 1e16 per second is assumed, and could be off by two or three powers of ten. Each 0.1 eV of error in the energy is about another, and r²SCAN+rVV10 mostly binds too strongly, so the true rate is probably higher, and may lie outside the range. A reaction may come first.", "150 °C": {"r²SCAN+rVV10": -16, "range_over_the_functionals": [-16, 3]}, "300 °C": {"r²SCAN+rVV10": -7, "range_over_the_functionals": [-7, 6]}}, "in_r²SCAN+rVV10": {"geometry": {"about": "A bond here is a distance within 0.4 Å of the sum of two covalent radii, or 0.3 Å with H.", "binding": "6 of its C are each bonded to 1 Mo of the surface.", "bonds_to_the_surface": {"adsorbate C (which had bonds to 2 C and 1 H) to surface Mo (which had 2 N among its neighbours)": {"ang": [2.24, 2.27], "bond_index_ICOBI": [0.55, 0.51]}, "adsorbate C (which had bonds to 2 C and 1 H) to surface Mo (which had 3 N among its neighbours)": {"ang": [2.4, 2.41, 2.5], "bond_index_ICOBI": [0.35, 0.34, 0.27]}, "adsorbate C (which had bonds to 2 C and 1 N) to surface Mo (which had 3 N among its neighbours)": {"ang": [2.69], "bond_index_ICOBI": [0.15]}}, "height_of_its_lowest_C_over_the_outermost_Mo_and_N_ang": 1.94, "its_most_changed_bonds_free_and_adsorbed_ang": {"C–C": [[1.386, 1.491], [1.386, 1.482], [1.39, 1.465], [1.399, 1.459]]}, "largest_move_in_the_slab_but_for_H_ang": {"N": 0.46}, "shortest_distance_to_its_periodic_images_ang": 6.28}, "parts_of_the_energy_eV": {"straining_the_slab": 0.65, "straining_the_adsorbate": 1.84, "between_its_periodic_images_without_the_slab": 0.0, "joining_the_two_in_those_shapes": -5.16}, "rVV10's_term_within_the_whole_eV": -0.72, "bader_charges_e": {"net_on_the_adsorbate's_atoms": -0.84, "at_its_closest_bonds_before_and_after": {"surface Mo (which had 2 N among its neighbours)": [0.62, 0.9], "adsorbate C (which had bonds to 2 C and 1 H)": [-0.01, -0.18], "adsorbate C (which had bonds to 2 C and 1 N)": [0.42, 0.36], "surface Mo (which had 3 N among its neighbours)": [0.94, 1.06]}}, "dipole_of_the_free_adsorbate_debye": 1.7, "work_function_clean_and_covered_eV": [3.79, 3.62], "d_band_centre_of_the_clean_site_from_the_fermi_level_eV": {"Mo": -0.34}, "other_relaxed_structures": [{"binding": "Its N is bonded to 1 Mo of the surface; 3 of its C are each bonded to 1 Mo of the surface; 1 of its C is bonded to 2 Mo of the surface.", "closest_bonds": ["adsorbate N (which had bonds to 1 C and 2 H) to surface Mo (which had 2 N among its neighbours), 2.20 Å", "adsorbate C (which had bonds to 2 C and 1 H) to surface Mo (which had 2 N among its neighbours), 2.28 Å"], "energy_from_the_same_zero_eV": -2.6}, {"binding": "3 of its C are each bonded to 1 Mo of the surface; 1 of its C is bonded to 2 Mo of the surface; its N is bonded to 1 Mo of the surface.", "closest_bonds": ["adsorbate C (which had bonds to 2 C and 1 H) to surface Mo (which had 2 N among its neighbours), 2.23 Å", "adsorbate C (which had bonds to 2 C and 1 H) to surface Mo (which had 3 N among its neighbours), 2.30 Å"], "energy_from_the_same_zero_eV": -2.6}, {"binding": "Its N is bonded to 1 Mo of the surface; 4 of its C are each bonded to 1 Mo of the surface.", "closest_bonds": ["adsorbate N (which had bonds to 1 C and 2 H) to surface Mo (which had 3 N among its neighbours), 2.21 Å", "adsorbate C (which had bonds to 2 C and 1 H) to surface Mo (which had 3 N among its neighbours), 2.27 Å"], "energy_from_the_same_zero_eV": -2.55}], "structure": {"about": "In Å, from the slab's nearest atom, with z along the outward normal.", "cell_ang": [[12.014, 0.0, 0.0], [0.0, 12.014, 0.0], [0.0, 0.0, 27.0]], "adsorbate": ["N 1.03 -4.13 3.07", "C 1.21 -2.90 2.46", "C 0.12 -2.03 2.30", "C 0.34 -0.56 2.14", "C 1.73 -0.11 2.27", "C 2.81 -1.01 2.26", "C 2.58 -2.48 2.20", "H 1.70 -4.84 2.81", "H 0.08 -4.49 3.06", "H -0.82 -2.32 2.77", "H -0.38 0.06 2.69", "H 1.90 0.90 2.64", "H 3.76 -0.68 2.68", "H 3.32 -3.07 2.73"], "nearest_atoms_of_the_slab": ["Mo 0.00 0.00 0.00", "Mo 2.92 -2.94 0.00", "Mo -0.11 -3.01 0.12", "Mo 2.99 0.09 0.12", "N 1.45 -1.48 -0.09", "N 4.48 -4.49 0.37", "N -1.57 1.55 0.37", "N -1.58 -4.50 0.43", "Mo 2.97 -5.98 0.06", "N 4.49 1.56 0.42", "Mo -0.05 -5.99 -0.03", "Mo 5.98 0.03 -0.02", "Mo 2.95 3.05 -0.02", "N 1.45 -7.48 0.38", "Mo -3.08 -2.97 -0.02", "Mo -3.06 0.05 0.07", "Mo 5.96 -2.99 0.06", "Mo -0.07 3.04 0.06"]}}, "as_the_other_functionals_relaxed_it": {"rev-vdW-DF2": {"lattice_longer_by_percent": 0.3, "binding": "5 of its C are each bonded to 1 Mo of the surface.", "bond_from_its_C_to_Mo_ang": 2.26}, "vdW-DF2": {"lattice_longer_by_percent": 2.9, "binding": "5 of its C are each bonded to 1 Mo of the surface.", "bond_from_its_C_to_Mo_ang": 2.36}}, "orbital_levels_from_the_vacuum_eV": {"about": "An empty level within 1.2 eV of the vacuum is left out.", "r²SCAN+rVV10": {"free_adsorbate": {"highest_filled": -5.13}}}, "runs_below": "They are those on the slab with its adsorbate, and any that ran out of memory. The references' had like inputs, and are left out with their warnings. The first steps were stopped after six on purpose, which the DFT code can call a failure.", "run_times": ["relaxations with a learned potential, and not DFT (110 atoms): 29 s on one shared H100.", "search for poses with the learned potential PET-MAD-S 1.6.0 and D3 (110 atoms): 1,003 s on 16 vCPUs (Intel Xeon).", "r²SCAN+rVV10 first steps from several poses in the DFT code, 3 runs (110 atoms): 838 to 1,911 s each on 8 vCPUs (Intel Xeon).", "r²SCAN+rVV10 relaxation, 4 runs (110 atoms): 228 to 2,467 s each on 8 vCPUs (AMD EPYC, Intel Xeon).", "r²SCAN+rVV10 single point, 4 runs (110 atoms): 306 to 553 s each on 16 vCPUs (AMD EPYC).", "rev-vdW-DF2 relaxation (110 atoms): 921 s on 8 vCPUs (Intel Xeon).", "rev-vdW-DF2 single point (110 atoms): 88 s on 16 vCPUs (AMD EPYC).", "vdW-DF2 relaxation (110 atoms): 850 s on 8 vCPUs (Intel Xeon).", "vdW-DF2 single point (110 atoms): 107 s on 16 vCPUs (AMD EPYC)."]}